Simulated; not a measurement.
{"title": "On amorphous Al₂O₃ with 7.2 F per nm², one Al atom takes 3 hfac in exchange for the surface's halide", "sort": "ligand exchange", "process": "A model of a step in thermal atomic layer etching. Materials and reagents are varied systematically, so this pair needn't be a known or workable etch.", "surface": "amorphous Al₂O₃ with 7.2 F per nm². The reacting atom is one of the top Al atoms, chosen for its bonds to F. It starts with 2 O and 2 F as neighbours, of which 1 F is terminal.", "notation": "Each energy is that of its equation's right side less the left, so it's negative where energy is released. What isn't in square brackets is a gas. hfac is hexafluoroacetylacetonate.", "series": [{"series": "On fluorides and fluorinated surfaces, a metal atom takes 3 hfac in exchange for the surface's halide", "what_changes": "the surface", "here": "amorphous Al₂O₃ with 7.2 F per nm²"}, {"series": "On surfaces of Al₂O₃ that end in a halide, a metal atom takes 3 hfac in exchange for the surface's halide", "what_changes": "the face or the site", "here": "amorphous Al₂O₃ with 7.2 F per nm²"}, {"series": "On amorphous Al₂O₃ with 7.2 F per nm², one Al atom takes 3 of an anionic ligand in exchange for the surface's halide", "what_changes": "the ligand", "here": "hfac"}, {"series": "On amorphous Al₂O₃ with 7.2 F per nm², one Al atom takes one hfac after another", "what_changes": "their number", "here": 3}, {"series": "On fluorides and fluorinated surfaces, a metal atom takes as many hfac as its valence", "what_changes": "the surface", "here": "amorphous Al₂O₃ with 7.2 F per nm²"}], "method": {"slab": "The slab was cut from a glass that the learned potential PET-MAD-S 1.6 quenched from the melt, and that r²SCAN+rVV10 relaxed to zero stress. Its lower part is held, and carries three split water molecules. That potential placed the water, and annealed the slab, and r²SCAN+rVV10 then chose among several forms. The top's F atoms took the places of the hydroxyls from four split water molecules. A search with that potential then led to a lower form of its top, which DFT confirmed and relaxed. For this record DFT relaxed all but the 52 held atoms of the slab's 103 (Al₃₆H₆O₅₃F₈), in a periodic cell of 10.36 by 10.70 Å at 90° (1.11 nm²) that is 30 Å high.", "dft": "Plane-wave PAW DFT in our DFT code, with a cutoff of 570 eV (around which the plane waves fade out), the Γ point alone, Gaussian smearing of 0.02 eV and a dipole correction. Each gas is one molecule in a box, at the same cutoff. Structures were converged on r²SCAN+rVV10's own forces, to 0.03 eV/Å unless a doubt says otherwise, by our optimiser, in which a learned potential only chooses the next point. Each energy is then a single point with a search for lower electronic states, magnetic ones included. The values in HSE06-D3(BJ), rev-vdW-DF2, RPBE and ωB97M-V are such single points on r²SCAN+rVV10's structures, and not those methods' own minima or saddles. RPBE has no dispersion term, so can put a state that dispersion binds, as it does a large adsorbed molecule, far too high.", "search": "Each changed surface was searched with the potential PET-MAD-S 1.6, learned from r²SCAN without spin, with D3(BJ) added, in 480 to 576 relaxations from random starts, short hot dynamics, ligands placed anew and hops of anions. Only forms in which every ligand is whole and bonded to the reacting atom, and no other metal atom has moved by over 1.6 Å, were counted. Those counts include a deeper search, from new starts and with more moves of anions, for the surface with 2 hfac on its Al atom and 2 F fewer, the surface with 3 hfac on its Al atom and 3 F fewer and the surface without its Al atom and 3 F. More starts were then made from these states' forms and their relatives' (with other ligands, or more or fewer, on this slab or a like one), and most were first relaxed and ranked with a second learned potential. Such a start led DFT to the given form of [the surface with 2 hfac on its Al atom and 2 F fewer] and [the surface with 3 hfac on its Al atom and 3 F fewer]. This record's counts and times leave out that ranking, and the starts that weren't kept. Molecules' shapes and spins were searched with the learned potential OrbMol-v2. DFT relaxed the lowest one or few of each, and its own lowest is given. A lower form may exist."}, "known_errors": ["This sort missed our check against the temperatures at which chlorosilanes and TiCl₄ begin to etch fluoride powders, which tests only an order. Over 17 cases, the energy of an atom's whole removal from one flat face in r²SCAN+rVV10 put 28 of 38 like pairs (74%) in the measured order, where the mark was 75% and chance gives 50%. Those cases rest on seven slabs, and no other ligand or sort of surface was tested.", "A search with twice the effort and another seed led DFT to a form of one of the changed surfaces over 0.1 eV lower in 11 of 46 repeated cases (by up to 1.33 eV). Those repeats were made without any deeper search. On halides, slabs with 1.5 to 2.1 times the atoms changed 12 cases' energies by 0.076 eV on average (2.1% of their mean size), and by at most 0.22. VASP, on the same structures and where it found the same total moments, changed 26 cases' energies by 0.035 eV on average (1.3% of their mean size), and by at most 0.18. A finer k-mesh changed 24 cases' energies by 0.007 eV on average (0.2% of their mean size), and by at most 0.08.", "With two or more ligands on the atom, one search alone can miss a far lower form. ", "Molecules and crystals passed our check of the changes between like cases, against measured or tabulated enthalpies, which include the vibrations that these energies lack. r²SCAN+rVV10's mean errors, with their shares of the enthalpies' mean size, were 0.17 eV (5%) for 19 sublimations of halides, 0.10 eV (9%) for 13 gaseous dimers and adducts, 0.31 eV (33%) for 9 gas reactions that each exchange two to four F for Cl (half of it from InF₃ alone) and 0.33 eV (35%) for 4 reactions that form gaseous acetylacetonates. In the first two groups its values mostly lie above the enthalpies. On r²SCAN+rVV10's structures the four shares were 4, 8, 50 and 52% in HSE06-D3(BJ); 11, 10, 39 and 46% in rev-vdW-DF2; 43, 42, 41 and 53% in RPBE; 4, 5, 35 and 24% in ωB97M-V.", "Energies are electronic ones, extrapolated to no smearing, with no zero-point, thermal or entropy terms and no spin–orbit coupling. They hold for this slab and coverage, and the slab's size wasn't varied for this case.", "These are differences between minima. No barrier was calculated, nor any decomposition of the ligands, and each gas is the one written molecule, though some would condense or form larger ones."], "doubts": ["This is one patch of 1.1 nm² of one glass, whose sites differ from each other and from other patches'.", "Some of these results are doubtful; see the notes after them."], "values": [{"quantity": "energy to take up the last ligand from its acid", "definition": "[the surface with 2 hfac on its Al atom and 2 F fewer] + Hhfac → [the surface with 3 hfac on its Al atom and 3 F fewer] + HF", "eV": {"r²SCAN+rVV10": 1.17, "HSE06-D3(BJ)": 1.32, "rev-vdW-DF2": 1.38, "RPBE": 2.5, "ωB97M-V": 1.22}, "agreement": "The 4 methods with dispersion agree on the sign, and span 0.21 eV, or 18% of r²SCAN+rVV10's value. RPBE, without dispersion, has the same sign as r²SCAN+rVV10."}, {"quantity": "energy for the atom to leave with its ligands", "definition": "[the surface with 3 hfac on its Al atom and 3 F fewer] → [the surface without its Al atom and 3 F] + Al(hfac)₃", "eV": {"r²SCAN+rVV10": 1.86, "HSE06-D3(BJ)": 1.4, "rev-vdW-DF2": 1.1, "RPBE": -2.09, "ωB97M-V": 1.79}, "agreement": "The 4 methods with dispersion agree on the sign, and span 0.76 eV, or 41% of r²SCAN+rVV10's value. RPBE, without dispersion, has the opposite sign to r²SCAN+rVV10."}, {"quantity": "energy for the atom to leave as its plain halide", "definition": "[the starting surface] → [the surface without its Al atom and 3 F] + AlF₃", "eV": {"r²SCAN+rVV10": 3.32, "HSE06-D3(BJ)": 3.21, "rev-vdW-DF2": 2.76, "RPBE": 1.75, "ωB97M-V": 3.16}, "agreement": "The 4 methods with dispersion agree on the sign, and span 0.56 eV, or 17% of r²SCAN+rVV10's value. RPBE, without dispersion, has the same sign as r²SCAN+rVV10."}, {"quantity": "energy of the whole removal from this site", "definition": "[the starting surface] + 3 Hhfac → [the surface without its Al atom and 3 F] + Al(hfac)₃ + 3 HF", "eV": {"r²SCAN+rVV10": 1.77, "HSE06-D3(BJ)": 1.75, "rev-vdW-DF2": 1.54, "RPBE": 1.29, "ωB97M-V": 1.57}, "agreement": "The 4 methods with dispersion agree on the sign, and span 0.23 eV, or 13% of r²SCAN+rVV10's value. RPBE, without dispersion, has the same sign as r²SCAN+rVV10."}], "notes": ["With 2 hfac, the Al atom has moved 2.8 Å from its site.", "In the search for the surface with 3 hfac on its Al atom and 3 F fewer, the learned potential met a form 0.50 eV below the given one, in which a ligand was no longer bonded to the reacting atom, and which DFT didn't calculate. That form was passed over, so the state may be metastable.", "With 3 hfac, the Al atom has moved 2.4 Å from its site, and is already partly removed."], "states": {"about": "All of these are r²SCAN+rVV10's, unless a key names another method. An atom's number is its place in the cell, and a bonded neighbour is any atom within about 1.3 times the sum of the covalent radii. A slab's gap and edges are those of the whole thin slab at its k-points, surface states and underside included, so they aren't the material's own. Where a molecule has no bound empty level, its LUMO is a state of its box. The dipole is the whole cell's, and is positive where its positive end is on top. Numbers differ from state to state. Positions are those of the reacting atom, its ligands and their bonded neighbours, or of the atoms around a vacancy, with the vacuum along +z.", "each": [{"state": "the starting surface", "formula": "Al₃₆H₆O₅₃F₈", "bonded_neighbours_Å": {"Al84": "F101 1.64, F100 1.75, O86 1.78, O87 1.80"}, "bonds_that_tie_it_to_the_surface_Å": {"Al84": [1.75, 1.78, 1.8]}, "bader_charges_e": {"Al84": 2.6}, "gap_eV": {"r²SCAN+rVV10": 4.63, "HSE06-D3(BJ)": 5.66}, "band_edges_from_the_vacuum_eV": {"r²SCAN+rVV10": {"highest_filled": -8.27, "lowest_empty": -3.63}, "HSE06-D3(BJ)": {"highest_filled": -9.13, "lowest_empty": -3.47}}, "dipole_e_Å": -1.2, "positions_Å": "Al84 7.92 0.13 15.73; O86 7.71 1.89 15.75; O87 6.61 -0.63 14.77; F100 9.49 0.29 14.96; F101 8.12 -0.68 17.14"}, {"state": "the surface with 2 hfac on its Al atom and 2 F fewer", "formula": "Al₃₆C₁₀H₈O₅₇F₁₈", "other_starts_relaxed_by_dft_lie_higher_by_eV": [0.48, 0.48, 0.6, 0.65], "bonded_neighbours_Å": {"Al84": "F101 1.80, O87 1.84, O116 1.86, O114 1.87, O128 1.87, O78 2.12"}, "bonds_that_tie_it_to_the_surface_Å": {"Al84": [1.8, 1.84, 2.12]}, "ligands'_bonds_to_metal_atoms_Å": ["hfac: O102–Al89 1.81, O114–Al84 1.87", "hfac: O116–Al84 1.86, O128–Al84 1.87"], "rise_from_its_starting_place_Å": 0.59, "bader_charges_e": {"Al84": 2.63, "O102": -1.33, "O114": -1.31, "O116": -1.31, "O128": -1.3, "sum over the ligands": -1.78}, "gap_eV": {"r²SCAN+rVV10": 2.9, "HSE06-D3(BJ)": 3.81}, "dipole_e_Å": -0.65}, {"state": "the surface with 3 hfac on its Al atom and 3 F fewer", "formula": "Al₃₆C₁₅H₉O₅₉F₂₃", "other_starts_relaxed_by_dft_lie_higher_by_eV": [0.09, 0.09, 0.12, 0.27], "bonded_neighbours_Å": {"Al84": "O86 1.78, O101 1.82, O113 1.85, O115 1.93, O141 1.93, O127 2.02"}, "bonds_that_tie_it_to_the_surface_Å": {"Al84": [1.78]}, "ligands'_bonds_to_metal_atoms_Å": ["hfac: O101–Al84 1.82, O113–Al84 1.85", "hfac: O115–Al84 1.93, O127–Al75 2.03, O127–Al84 2.02", "hfac: O129–Al75 1.89, O141–Al75 2.22, O141–Al84 1.93"], "rise_from_its_starting_place_Å": 1.86, "bader_charges_e": {"Al84": 2.62, "O101": -1.32, "O113": -1.3, "O115": -1.27, "O127": -1.37, "O129": -1.28, "O141": -1.36, "sum over the ligands": -2.7}, "gap_eV": {"r²SCAN+rVV10": 1.92, "HSE06-D3(BJ)": 3.07}, "band_edges_from_the_vacuum_eV": {"r²SCAN+rVV10": {"highest_filled": -6.39, "lowest_empty": -4.47}, "HSE06-D3(BJ)": {"highest_filled": -7.17, "lowest_empty": -4.1}}, "dipole_e_Å": -0.12, "positions_Å": "Al75 9.33 2.84 16.15; Al84 7.41 1.54 17.59; O86 7.66 2.06 15.91; O101 5.67 1.95 17.91; C102 4.76 1.12 18.21; C103 3.52 1.81 18.78; F104 2.59 0.94 19.21; F105 2.97 2.61 17.87; F106 3.88 2.56 19.83; C107 4.83 -0.26 18.10; C108 6.03 -0.86 17.73; C109 6.17 -2.38 17.95; F110 5.15 -3.09 17.50; F111 6.25 -2.57 19.29; F112 7.30 -2.85 17.42; O113 7.10 -0.28 17.42; H114 3.97 -0.87 18.34; O115 7.73 1.16 19.45; C116 8.60 0.41 19.95; C117 8.36 0.06 21.42; F118 8.49 1.16 22.17; F119 7.12 -0.42 21.58; F120 9.22 -0.86 21.87; C121 9.72 -0.11 19.29; C122 10.04 0.31 18.01; C123 11.13 -0.38 17.21; F124 10.49 -1.11 16.29; F125 11.87 -1.19 17.96; F126 11.91 0.50 16.59; O127 9.39 1.20 17.35; H128 10.35 -0.84 19.77; O129 10.67 3.66 17.21; C130 10.57 4.66 17.95; C131 11.87 5.43 18.22; F132 12.43 4.97 19.36; F133 11.62 6.74 18.40; F134 12.75 5.31 17.24; C135 9.43 5.11 18.63; C136 8.28 4.35 18.65; C137 7.09 4.76 19.51; F138 6.08 5.14 18.71; F139 6.66 3.73 20.25; F140 7.38 5.77 20.33; O141 8.14 3.29 17.97; H142 9.49 6.02 19.22"}, {"state": "Hhfac", "formula": "C₅H₂O₂F₆", "bonded_neighbours_Å": {"H1": "O14 1.01"}, "bader_charges_e": {"H1": 0.65, "O14": -1.16}}, {"state": "HF", "formula": "HF", "bonded_neighbours_Å": {"H1": "F2 0.92"}, "bader_charges_e": {"H1": 0.72, "F2": -0.72}}, {"state": "the surface without its Al atom and 3 F", "formula": "Al₃₅H₆O₅₃F₅", "other_starts_relaxed_by_dft_lie_higher_by_eV": [0.28, 0.71], "bonded_neighbours_Å": {"O84": "Al82 1.69, Al75 1.70", "Al82": "O74 1.68, O84 1.69, O53 1.78, O85 1.92", "Al72": "O74 1.68, O78 1.76, O70 1.80, O59 1.88", "O85": "Al60 1.76, Al51 1.79, Al82 1.92", "Al63": "O77 1.72, O52 1.79, O66 1.80, O48 1.81", "Al60": "O67 1.76, O85 1.76, O47 1.77, O48 1.79", "Al62": "O80 1.75, O67 1.79, O53 1.79, O69 1.83", "Al51": "O85 1.79, O38 1.80, O64 1.82, O59 1.85"}, "gap_eV": {"r²SCAN+rVV10": 4.07, "HSE06-D3(BJ)": 5.1}, "dipole_e_Å": -1.22, "positions_Å": "Al51 5.98 -0.50 11.75; Al60 8.16 1.92 12.06; Al62 6.11 3.45 13.72; Al63 11.06 1.40 13.57; Al72 7.09 -2.19 13.90; Al82 6.81 0.66 14.44; O84 8.17 1.27 15.23; O85 7.17 0.56 12.56"}, {"state": "Al(hfac)₃", "formula": "AlC₁₅H₃O₆F₁₈", "bonded_neighbours_Å": {"Al1": "O16 1.88, O28 1.88, O14 1.88, O42 1.88, O2 1.88, O30 1.88"}, "bader_charges_e": {"Al1": 2.62, "O2": -1.29, "O14": -1.29, "O16": -1.29, "O28": -1.29, "O30": -1.29, "O42": -1.29}, "homo_lumo_gap_eV": {"r²SCAN+rVV10": 3.22, "HSE06-D3(BJ)": 4.06}, "positions_Å": "Al1 10.57 10.66 10.75; O2 9.05 9.56 10.57; C3 8.79 8.75 9.65; C4 7.54 7.91 9.91; F5 7.70 7.19 11.03; F6 6.48 8.70 10.07; F7 7.28 7.05 8.91; C8 9.52 8.56 8.48; C9 10.66 9.33 8.25; C10 11.44 9.17 6.94; F11 11.50 10.34 6.30; F12 12.69 8.77 7.20; F13 10.88 8.27 6.12; O14 11.14 10.20 9.03; H15 9.20 7.84 7.75; O16 9.60 12.11 10.07; C17 9.97 13.31 9.95; C18 8.89 14.23 9.38; F19 8.50 13.79 8.17; F20 7.82 14.23 10.18; F21 9.31 15.49 9.25; C22 11.22 13.82 10.28; C23 12.20 12.97 10.76; C24 13.59 13.53 11.11; F25 13.89 13.26 12.38; F26 14.52 12.95 10.33; F27 13.67 14.85 10.93; O28 12.09 11.73 10.96; H29 11.43 14.87 10.14; O30 11.52 9.18 11.43; C31 11.49 8.72 12.61; C32 12.27 7.41 12.77; F33 12.21 6.93 14.01; F34 13.56 7.60 12.45; F35 11.77 6.48 11.94; C36 10.84 9.28 13.70; C37 10.14 10.47 13.55; C38 9.48 11.13 14.76; F39 9.65 10.42 15.88; F40 8.16 11.26 14.55; F41 9.99 12.35 14.96; O42 10.00 11.13 12.48; H43 10.89 8.80 14.67"}, {"state": "AlF₃", "formula": "AlF₃", "bonded_neighbours_Å": {"Al1": "F4 1.63, F3 1.63, F2 1.63"}, "bader_charges_e": {"Al1": 2.6, "F4": -0.87}}]}, "notes_on_the_results": {"doubts": ["In the surface with 2 hfac on its Al atom and 2 F fewer the ligands come within 2.9 Å of their periodic images, so its energy is that of a crowded layer.", "In the surface with 3 hfac on its Al atom and 3 F fewer the ligands come within 2.5 Å of their periodic images, so its energy is that of a crowded layer."]}, "run_times": ["r²SCAN+rVV10 relaxation in our DFT code, with the learned potential PET-MAD choosing the steps, 17 runs (99 to 142 atoms): 34 to 219 s each on 16 vCPUs (AMD EPYC, AMD EPYC 9755, Intel Xeon, Intel Xeon 6975P-C).", "r²SCAN+rVV10 single point in our DFT code, with a search for lower electronic states, 17 runs (99 to 142 atoms): 38 to 121 s each on 16 vCPUs (AMD EPYC, AMD EPYC 9755, Intel Xeon).", "search for low forms with the learned potential PET-MAD and D3(BJ), 9 runs (99 to 142 atoms): 2,687 to 4,507 s each on 16 vCPUs (AMD EPYC, Intel Xeon).", "search for low forms with the learned potential PET-MAD and D3(BJ) (103 atoms): 2,153 s on 32 vCPUs (Intel Xeon).", "rev-vdW-DF2 single point in our DFT code, with a search for lower electronic states, 5 runs (99 to 142 atoms): 43 to 100 s each on 16 vCPUs (AMD EPYC, AMD EPYC 9755, Intel Xeon).", "RPBE single point in our DFT code, with a search for lower electronic states, 5 runs (99 to 142 atoms): 21 to 59 s each on 16 vCPUs (AMD EPYC, AMD EPYC 9755).", "HSE06-D3(BJ) single point in our DFT code, with a search for lower electronic states, 2 runs (99 to 103 atoms): 13 to 14 s each on one H200.", "ωB97M-V single point in our DFT code, with a search for lower electronic states, 2 runs (99 to 103 atoms): 22 to 26 s each on one H200.", "HSE06-D3(BJ) single point in our DFT code, with a search for lower electronic states, 2 runs (129 to 142 atoms): 18 to 20 s each on one H100.", "ωB97M-V single point in our DFT code, with a search for lower electronic states, 2 runs (129 to 142 atoms): 26 to 32 s each on one H100.", "search for a molecule's low forms with the learned potential OrbMol-v2, 4 runs (2 to 43 atoms): 16 to 205 s each on 8 vCPUs (AMD EPYC, Intel Xeon).", "r²SCAN+rVV10 relaxation of a molecule in our DFT code, with the learned potential OrbMol-v2 choosing the steps, 4 runs (2 to 43 atoms): 12 to 61 s each on 16 vCPUs (AMD EPYC).", "r²SCAN+rVV10 single point of a molecule in our DFT code, with a search for lower electronic states, 2 runs (15 to 43 atoms): 29 to 72 s each on 16 vCPUs (AMD EPYC).", "rev-vdW-DF2 single point of a molecule in our DFT code, with a search for lower electronic states, 2 runs (15 to 43 atoms): 20 to 44 s each on 16 vCPUs (AMD EPYC).", "RPBE single point of a molecule in our DFT code, with a search for lower electronic states, 2 runs (15 to 43 atoms): 13 to 28 s each on 16 vCPUs (AMD EPYC).", "HSE06-D3(BJ) single point of a molecule in our DFT code, with a search for lower electronic states, 2 runs (15 to 43 atoms): 19 to 20 s each on one H200.", "ωB97M-V single point of a molecule in our DFT code, with a search for lower electronic states, 2 runs (15 to 43 atoms): 22 to 32 s each on one H200.", "r²SCAN+rVV10 single point of a molecule in our DFT code, with a search for lower electronic states, 2 runs (2 to 4 atoms): 29 to 32 s each on 8 vCPUs (AMD EPYC).", "rev-vdW-DF2 single point of a molecule in our DFT code, with a search for lower electronic states, 2 runs (2 to 4 atoms): 18 s each on 8 vCPUs (AMD EPYC).", "RPBE single point of a molecule in our DFT code, with a search for lower electronic states, 2 runs (2 to 4 atoms): 9 to 10 s each on 8 vCPUs (AMD EPYC).", "HSE06-D3(BJ) single point of a molecule in our DFT code, with a search for lower electronic states, 2 runs (2 to 4 atoms): 19 to 20 s each on 8 vCPUs (AMD EPYC).", "ωB97M-V single point of a molecule in our DFT code, with a search for lower electronic states, 2 runs (2 to 4 atoms): 63 to 66 s each on 8 vCPUs (AMD EPYC).", "HSE06-D3(BJ) single point in our DFT code, with a search for lower electronic states (99 atoms): 328 s on 16 vCPUs (Intel Xeon).", "ωB97M-V single point in our DFT code, with a search for lower electronic states (99 atoms): 531 s on 16 vCPUs (Intel Xeon)."]}